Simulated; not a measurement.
{"formula": "RbH3P2O6", "space_group": "P-1", "property": "Bader charges", "method": {"name": "r²SCAN, with Bader's analysis of the density", "program": "our DFT code", "known_error": "In our tests on over 100 crystals, our DFT code's and VASP's mean charges of an element differed by 0.01 e in the median, and by about 0.3 e at most, in perchlorates, where our DFT code's match a calculation with all the electrons."}, "notes": ["Sites are numbered by element in the order of the structure's list, and are given only where an element's atoms differ by 0.05 e or more.", "A Bader charge is not an oxidation state: in a salt it's usually smaller, and in an alloy it also counts how the atoms share the space.", "Our own script averages the atoms' charges, and gives any maximum of the density on a bond between two like atoms of a non-metal or metalloid to those atoms.", "The remaining notes are on the crystal's structure and ground state.", "The gap in r²SCAN is typically 20 to 30% too narrow, by our tests."], "structure": {"cell": {"a": 7.286, "b": 7.375, "c": 7.625, "alpha": 89.74, "beta": 64.16, "gamma": 62.88}, "sites": [["Rb", "2i", 0.0365, 0.3159, 0.2742], ["H", "2i", 0.1001, 0.8056, 0.2789], ["H", "2i", 0.3427, 0.2298, 0.8391], ["H", "2i", 0.4518, 0.7066, 0.6674], ["P", "2i", 0.3337, 0.0333, 0.63], ["P", "2i", 0.4657, 0.5672, 0.1461], ["O", "2i", 0.1326, 0.205, 0.6125], ["O", "2i", 0.2566, 0.8011, 0.2109], ["O", "2i", 0.3159, 0.4305, 0.8844], ["O", "2i", 0.3261, 0.8268, 0.6334], ["O", "2i", 0.3502, 0.0856, 0.8185], ["O", "2i", 0.3835, 0.447, 0.2943]], "relaxed_in": "r²SCAN", "starting_structure": "a calculated one from the Materials Project"}, "values": {"mean_charges_e": {"Rb": 0.92, "H": 0.67, "P": 3.04, "O": -1.5}, "charges_of_unlike_sites_e": {"O1": -1.53, "O2": -1.46, "O3": -1.53, "O4": -1.49, "O5": -1.48, "O6": -1.52}, "mean_basin_volumes_Å3": {"Rb": 27.9, "H": 1.2, "P": 5.7, "O": 18.7}}, "ground_state": {"method": "r²SCAN", "program": "our DFT code", "energy_above_hull_meV_per_atom": 42, "magnetic_order": "none"}, "notes_on_the_results": {"notes": ["The basins leave out 3% of the cell, where the density is under 0.001 electrons per bohr³."]}, "run_times": {"this_property": ["Our DFT code, r²SCAN single point with Bader charges (24 atoms, 5×5×5 k-mesh): 17 s on 16 vCPUs (AMD EPYC)."]}}